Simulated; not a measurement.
{"material": "amorphous Al₄₄Hf₂₈La₂₂Zr₆ oxynitride with 43% N", "family": "amorphous high-κ oxides", "design": {"base": "Al", "second": "La", "second_percent": 22, "third": "Zr", "third_percent": 6, "fourth": "Hf", "fourth_percent": 28, "nitrogen": 43}, "nominal_atomic_percent": {"Al": 18.53, "Hf": 11.79, "La": 9.27, "N": 24.89, "O": 32.99, "Zr": 2.53}, "method": "One cell of this glass, which learned potentials quenched from the melt and DFT then relaxed. One cell's values scatter about the glass's. Springs kept the hot anions from pairing. So fast a quench leaves more disorder than a real glass has, and the composition may really crystallise or unmix. VASP then calculated the cells in r²SCAN+rVV10 at one k-point, without spin. A cell counts as relaxed if no force is over 0.15 eV/Å. A learned potential proposes how the ions follow a strain or a field, and directions in which it slides are pinned. That can leave one cell's modulus a fifth too high. The moduli are Voigt's averages, an upper bound. Neighbours are counted within 1.32 times the cation's usual distance to its three nearest anions, and their means are over the cations. The mean bond length averages each kind of bond's median. The formation energy is from the elements' crystals and molecules, whose runs had their own cutoff and k-meshes, with no correction. The electrons' responses are plain r²SCAN's. The spectrum is of independent electrons on a finer mesh, with the empty bands raised by HSE06's shift. Tauc's line is fitted where α is 30,000 to 200,000 per cm, and no gap is given where it ends well below the cells' lowest transitions. The index is at 633 nm, from ε∞ in a finite field, with that spectrum's dispersion.", "check_against_measurements": {"summary": "Against measurements on dense films and bulk glasses of oxides and oxynitrides, this method's mean error, and its root-mean-square error in a change, were: density 1% low and 5% (45 cases); Young's modulus 18% low and 21% (29 cases); index 1% high and 3% (34 cases); dielectric constant κ 3% low and 37% (76 cases); Tauc gap 13% low and 23% (31 cases, and 1 with no value). Over amorphous materials of all sorts, they were 1% high and 2% for 50 bond lengths, and 1% high and 13% for 53 coordination numbers. No formation energy or thermal conductivity was compared.", "properties": {"density": {"bar": "met", "least_change_taken_as_resolved": "12%"}, "Young's modulus": {"bar": "missed, with an error in a change of 21% (23% among films), against a bar of 11% and 64% for predicting no change", "least_change_taken_as_resolved": "26%"}, "refractive index": {"bar": "missed, with an error in a change of 4.1% among films, against a bar of 3.5% and 19% for predicting no change", "least_change_taken_as_resolved": "7%"}, "dielectric constant κ": {"bar": "missed, with an error in a change of 37% (45% among films), against a bar of 15% and 90% for predicting no change", "least_change_taken_as_resolved": "57%"}, "Tauc gap": {"bar": "missed, with an error in a change of 23%, against a bar of 9% and 39% for predicting no change", "least_change_taken_as_resolved": "26%"}, "mean bond length": {"bar": "missed, with an error in a change of 2.7% among films, against a bar of 2% and 22% for predicting no change", "least_change_taken_as_resolved": "4%"}, "mean coordination number": {"bar": "missed, with an error in a change of 13% (15% among films), against a bar of 10% and 69% for predicting no change", "least_change_taken_as_resolved": "17%"}}}, "atoms_in_the_cell": {"Al": 19, "Hf": 11, "La": 9, "N": 24, "O": 32, "Zr": 2}, "density_g_per_cm3": 6.011, "youngs_modulus_gpa": 121.795, "mean_coordination": 5.049, "mean_bond_length_angstrom": 2.124, "formation_energy_ev_per_atom": -2.594, "bulk_modulus_gpa": 93.285, "shear_modulus_gpa": 47.487, "failures": [], "structure_from_the_learned_potential": {"cubic_cell_side_angstrom": 10.974, "positions_angstrom": {"Al": [[0.596, 10.66, 0.81], [9.326, 7.957, 5.125], [2.557, 1.955, 10.952], [0.872, 8.595, 3.214], [3.756, 7.028, 9.761], [4.005, 1.014, 8.392], [8.524, 10.638, 10.675], [1.487, 9.7, 8.652], [9.98, 2.485, 6.894], [10.909, 1.174, 9.231], [8.282, 5.457, 6.623], [6.425, 8.28, 0.382], [9.941, 10.48, 6.689], [4.666, 10.853, 5.973], [5.619, 0.891, 0.555], [6.448, 6.36, 8.992], [0.94, 7.791, 0.054], [10.128, 0.35, 3.583], [7.411, 6.889, 3.385]], "Hf": [[4.949, 9.083, 8.159], [8.176, 2.249, 4.773], [8.284, 3.873, 8.793], [5.582, 3.325, 6.944], [1.507, 7.254, 6.119], [3.17, 0.193, 2.95], [1.432, 0.895, 6.012], [7.435, 0.744, 8.117], [8.624, 7.993, 8.657], [1.806, 5.132, 1.261], [3.448, 10.178, 10.812]], "La": [[5.206, 6.671, 6.075], [8.438, 2.511, 1.358], [6.543, 10.096, 3.18], [5.535, 3.882, 3.363], [9.866, 4.882, 3.915], [3.948, 7.415, 2.811], [5.253, 3.573, 10.315], [2.196, 3.974, 4.983], [0.934, 4.232, 8.776]], "N": [[8.945, 3.78, 6.083], [7.845, 3.663, 3.256], [0.344, 10.958, 7.859], [7.476, 7.147, 10.353], [6.593, 5.083, 7.534], [2.091, 0.689, 1.209], [0.118, 7.668, 4.617], [3.254, 10.264, 8.735], [1.435, 9.483, 10.581], [6.769, 2.568, 8.49], [5.615, 0.117, 7.575], [4.767, 10.595, 1.589], [4.742, 8.511, 10.461], [0.804, 2.671, 6.508], [6.69, 7.901, 7.943], [7.785, 9.571, 0.948], [8.797, 0.973, 6.544], [7.869, 4.183, 10.73], [9.902, 2.636, 8.754], [9.101, 5.892, 8.389], [10.741, 9.951, 2.356], [10.081, 7.833, 10.806], [4.223, 1.239, 10.329], [8.304, 6.432, 5.095]], "O": [[2.246, 1.509, 4.211], [2.728, 3.689, 0.185], [1.428, 1.981, 9.625], [6.241, 7.814, 2.117], [7.236, 0.882, 10.649], [10.178, 0.471, 10.832], [4.675, 9.085, 6.06], [3.648, 5.338, 2.133], [1.121, 8.266, 7.743], [5.938, 2.397, 1.445], [2.193, 6.572, 10.481], [4.784, 0.215, 4.275], [8.737, 6.43, 2.11], [6.237, 2.371, 5.267], [8.339, 8.549, 3.685], [1.223, 5.409, 6.656], [10.143, 2.135, 3.618], [10.849, 10.724, 5.114], [3.331, 0.868, 6.613], [3.77, 7.354, 8.012], [1.279, 7.397, 1.835], [4.967, 5.767, 9.83], [0.021, 4.942, 0.128], [1.057, 4.561, 2.98], [3.07, 6.828, 4.922], [2.449, 9.387, 3.408], [9.261, 8.844, 6.674], [8.308, 0.518, 3.48], [4.056, 2.879, 8.159], [4.424, 4.351, 5.555], [5.84, 6.163, 3.868], [8.523, 10.126, 9.008]], "Zr": [[9.293, 8.498, 1.67], [9.084, 5.891, 0.006]]}}, "structure_relaxed_by_dft": {"cubic_cell_side_angstrom": 10.953, "positions_angstrom": {"Al": [[0.598, 10.637, 0.819], [9.328, 7.931, 5.115], [2.555, 1.948, 10.929], [0.893, 8.545, 3.203], [3.725, 7.015, 9.693], [3.986, 1.03, 8.391], [8.512, 10.612, 10.649], [1.476, 9.686, 8.639], [9.966, 2.484, 6.906], [10.869, 1.156, 9.228], [8.275, 5.449, 6.616], [6.402, 8.281, 0.384], [9.916, 10.459, 6.683], [4.669, 10.881, 5.959], [5.617, 0.86, 0.545], [6.427, 6.353, 8.974], [0.927, 7.759, 0.037], [10.125, 0.351, 3.575], [7.408, 6.864, 3.385]], "Hf": [[4.933, 9.074, 8.11], [8.171, 2.239, 4.787], [8.268, 3.878, 8.78], [5.544, 3.337, 6.945], [1.546, 7.233, 6.129], [3.157, 0.198, 2.951], [1.425, 0.898, 6.029], [7.417, 0.758, 8.146], [8.606, 7.984, 8.608], [1.785, 5.132, 1.25], [3.43, 10.149, 10.789]], "La": [[5.233, 6.659, 6.04], [8.432, 2.504, 1.353], [6.52, 10.086, 3.214], [5.52, 3.839, 3.363], [9.852, 4.844, 3.911], [3.959, 7.373, 2.758], [5.245, 3.575, 10.33], [2.196, 3.969, 4.972], [1.01, 4.183, 8.782]], "N": [[8.949, 3.778, 6.078], [7.825, 3.65, 3.25], [0.337, 10.943, 7.845], [7.44, 7.148, 10.334], [6.58, 5.077, 7.51], [2.087, 0.689, 1.212], [0.139, 7.625, 4.617], [3.24, 10.256, 8.717], [1.423, 9.461, 10.566], [6.739, 2.584, 8.483], [5.602, 0.139, 7.573], [4.756, 10.553, 1.59], [4.72, 8.487, 10.418], [0.808, 2.674, 6.521], [6.662, 7.889, 7.917], [7.751, 9.582, 0.956], [8.78, 0.979, 6.55], [7.826, 4.187, 10.719], [9.874, 2.622, 8.766], [9.082, 5.898, 8.367], [10.739, 9.915, 2.362], [10.044, 7.821, 10.812], [4.224, 1.243, 10.317], [8.271, 6.427, 5.089]], "O": [[2.232, 1.514, 4.213], [2.673, 3.694, 0.118], [1.431, 1.922, 9.603], [6.235, 7.817, 2.127], [7.21, 0.864, 10.558], [10.15, 0.467, 10.835], [4.697, 9.103, 6.007], [3.666, 5.273, 2.087], [1.086, 8.258, 7.732], [5.952, 2.35, 1.454], [2.167, 6.545, 10.416], [4.77, 0.274, 4.263], [8.72, 6.408, 2.112], [6.245, 2.369, 5.29], [8.332, 8.532, 3.686], [1.267, 5.394, 6.687], [10.133, 2.14, 3.605], [10.83, 10.717, 5.113], [3.332, 0.896, 6.609], [3.727, 7.358, 7.937], [1.318, 7.347, 1.814], [4.929, 5.753, 9.766], [0.001, 4.935, 0.154], [1.06, 4.562, 2.983], [3.075, 6.815, 4.888], [2.466, 9.352, 3.384], [9.227, 8.828, 6.652], [8.302, 0.517, 3.477], [4.013, 2.903, 8.171], [4.413, 4.343, 5.536], [5.837, 6.126, 3.83], [8.539, 10.101, 8.985]], "Zr": [[9.256, 8.504, 1.688], [9.037, 5.906, 0.013]]}}, "run_times": ["melt and quench on the learned potential PET-MAD-S 1.6 (with VASP's single points, to correct its pressure), 6 runs (97 to 102 atoms): 4,643 to 4,968 s each on 4 vCPUs (Intel Xeon).", "r²SCAN+rVV10 relaxation in VASP, 6 runs (97 to 102 atoms): 280 to 1,202 s each on 16 vCPUs (AMD EPYC, Intel Xeon).", "r²SCAN response to a field in VASP, 4 runs (100 to 102 atoms): 1,619 to 2,614 s each on 16 vCPUs (AMD EPYC, Intel Xeon).", "r²SCAN+rVV10 force constants in VASP, 4 runs (100 to 102 atoms): 665 to 1,990 s each on 16 vCPUs (AMD EPYC, Intel Xeon).", "r²SCAN+rVV10 elastic constants in VASP, 6 runs (97 to 102 atoms): 1,460 to 2,366 s each on 16 vCPUs (AMD EPYC, Intel Xeon).", "HSE06 levels in VASP, 4 runs (100 to 102 atoms): 276 to 429 s each on 16 vCPUs (AMD EPYC, Intel Xeon).", "r²SCAN optical spectrum in VASP, 4 runs (100 to 102 atoms): 751 to 1,118 s each on 16 vCPUs (AMD EPYC, Intel Xeon)."]}